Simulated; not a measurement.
{"formula": "VNi5Zn4", "space_group": "P4/mmm", "property": "plasma frequency and Fermi velocity", "method": {"name": "r²SCAN", "program": "The DFT code and BoltzTraP2 26.3.1", "known_error": "In our tests on 28 metals, its plasma frequencies missed the measured ones by 13% in the median and were mostly too high, most of all in the magnets Fe and FeSn, at 1.7 and 2.6 times the measured."}, "notes": ["BoltzTraP2 interpolated the bands from 1140 irreducible k-points. The sums over the Fermi surface are at 300 K, without spin–orbit coupling. The plasma frequency is Drude's, unscreened. All electrons are taken to have one mean free path λ, which isn't calculated. Correlations that make electrons heavier are left out."], "structure": {"cell": {"a": 2.625, "c": 16.806}, "sites": [["V", "1a", 0, 0, 0], ["Ni", "1d", 0.5, 0.5, 0.5], ["Ni", "2h", 0.5, 0.5, 0.1022], ["Ni", "2h", 0.5, 0.5, 0.3019], ["Zn", "2g", 0, 0, 0.2033], ["Zn", "2g", 0, 0, 0.4011]], "relaxed_in": "r²SCAN", "starting_structure": "a calculated one from the Alexandria database"}, "values": {"plasma_frequency_eV": 4.92, "rms_fermi_velocity_1e5_m_per_s": 4.66, "resistivity_times_mean_free_path_1e-16_ohm_m2": 10.4, "lowest_plasma_frequency_eV": 4.75, "highest_plasma_frequency_eV": 5.23, "resistivity_times_mean_free_path_along_best_axis_1e-16_ohm_m2": 10.2, "resistivity_times_mean_free_path_along_worst_axis_1e-16_ohm_m2": 10.5}, "ground_state": {"method": "r²SCAN", "program": "dft", "energy_above_hull_meV_per_atom": 10, "magnetic_order": "none"}, "notes_on_the_results": {"notes": ["The plasma frequency is 4.75 eV in the ab plane and 5.23 along c, with a root mean square of 4.92. On their own k-mesh, these sums have 0.49 states per eV and atom at the Fermi level.", "The resistivity times λ is 10.5 × 10⁻¹⁶ Ω m² in the ab plane and 10.2 along c, with a harmonic mean of 10.4."]}, "run_times": {"this_property": ["r²SCAN single point with band energies (10 atoms, 484 k-points, bands at 84 k-points): 24 s on 4 vCPUs (AMD EPYC).", "r²SCAN single point with band energies, 7 runs (10 atoms, 484 k-points): from 12 s (bands at 198 k-points) to 17 s (bands at 320 k-points) on 16 vCPUs (AMD EPYC), summing to 1.7 min.", "BoltzTraP2, band interpolation and Boltzmann transport, 4 runs (10 atoms, 13 bands): from 7 s (84 irreducible k-points) to 17 s (1,140 irreducible k-points) on 4 vCPUs (AMD EPYC), summing to 42 s.", "Together these used 32 vCPU-minutes."]}}